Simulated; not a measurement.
{"formula": "TaAsPCl13", "space_group": "Cmc2_1", "property": "effective masses", "method": {"name": "r²SCAN+rVV10 without spin–orbit coupling or phonons, as the bare bands' conductivity masses, averaged over each edge's carriers at 300 K", "program": "The DFT code and BoltzTraP2 26.3.1"}, "notes": ["A carrier's mass is the harmonic mean over directions.", "The distance to the next band is the least at one k-point, among the states within 0.1 eV of the edge.", "A density-of-states mass gives the effective density of states at 300 K, and can lie under the conductivity mass where a band isn't parabolic.", "Spin–orbit coupling on its heavy atoms can change the masses markedly.", "Values are capped at 50 mₑ. A heavier mass is only rough, and the interpolation's noise can make it far too light.", "Coordinates of k are in the reciprocal axes of the conventional cell.", "The remaining notes are on the crystal's structure and ground state.", "In a crystal of molecules, the gap in r²SCAN+rVV10 was typically 35 to 45% narrower than by G₀W₀ in our tests."], "caution": "Some of these results are doubtful; see the notes after them.", "structure": {"cell": {"a": 9.91, "b": 15.746, "c": 11.375}, "sites": [["Ta", "4a", 0, 0.2114, 0], ["As", "4a", 0, 0.4561, 0.1477], ["P", "4a", 0, 0.1339, 0.4651], ["Cl", "4a", 0, 0.0913, 0.124], ["Cl", "4a", 0, 0.1326, 0.6361], ["Cl", "4a", 0, 0.2513, 0.4116], ["Cl", "4a", 0, 0.3327, 0.8801], ["Cl", "4a", 0, 0.4446, 0.3413], ["Cl", "8b", 0.1606, 0.0766, 0.4061], ["Cl", "8b", 0.1678, 0.454, 0.6328], ["Cl", "8b", 0.1687, 0.1493, 0.8841], ["Cl", "8b", 0.1689, 0.2739, 0.1209]], "relaxed_in": "r²SCAN+rVV10", "starting_structure": "a measured one from the Crystallography Open Database"}, "values": {"electron_mass_mₑ": 21, "electron_masses_by_direction_mₑ": {"along c": 7.7, "along a": "over 50", "along b": "over 50"}, "electron_density_of_states_mass_mₑ": 14, "effective_density_of_conduction_states_at_300_K_per_cm3": 1.3e+21, "conduction_bottom_at": "near k = (0.2, 1, 0)", "distance_to_the_next_conduction_band_eV": 0.0, "hole_mass_mₑ": 6.4, "hole_masses_by_direction_mₑ": {"along b": 4.0, "along a": 7.2, "along c": 13}, "hole_density_of_states_mass_mₑ": 6.9, "effective_density_of_valence_states_at_300_K_per_cm3": 4.5e+20, "valence_top_at": "near k = (0.2, 1, 0)", "distance_to_the_next_valence_band_eV": 0.0}, "ground_state": {"method": "r²SCAN+rVV10", "program": "dft", "energy_above_hull_meV_per_atom": 6, "magnetic_order": "none"}, "notes_on_the_results": {"notes": ["Electrons, whose edge lies at a point near k = (0.2, 1, 0): 7.71 mₑ along c, 140 along a and 170 along b, with a harmonic mean of 21.0. Their density-of-states mass, with all bands and valleys, is 13.6 mₑ. At the edge's own wavevector, the next band lies 0.05 eV higher. Among the states within 0.1 eV of the edge, that vertical distance falls to zero.", "HSE06 puts the conduction bottom at zone-boundary point k = (0, 1, 0), so the electrons' masses may differ from these.", "HSE06 puts the valence top at zone-boundary point k = (0, 1, 0), so the holes' masses may differ from these.", "The remaining notes are on the crystal's structure and ground state.", "Its volume ends 6% smaller than in the measured structure from which it began. The calculation leaves out thermal and zero-point expansion."], "on_the_method": {"known_error": "We have no test on crystals of molecules or on bands as narrow as its electrons' and holes', whose masses depend strongly on the functional, and whose real carriers often hop as small polarons."}}, "run_times": {"this_property": ["r²SCAN+rVV10 single point with band energies, 6 runs (32 atoms, 16 k-points): from 9 s (bands at 2 k-points) to 6.5 min (bands at 320 k-points) on 16 vCPUs, summing to 16 min.", "BoltzTraP2, band interpolation and Boltzmann transport (32 atoms, 18 bands, 102 irreducible k-points): 4 s on 4 vCPUs (AMD EPYC).", "Together these used 4.3 vCPU-hours."]}}